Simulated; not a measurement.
{"formula": "MnIn2TeO8", "space_group": "Cmmm", "property": "refractive index and optical absorption", "method": {"name": "r²SCAN+U by independent particles, moved to HSE06's gap, without excitons, local fields, phonons or spin–orbit coupling", "program": "dft", "known_error": "We have no test on magnets, and in our tests on 54 other crystals with direct gaps over 1.2 eV, it missed the refractive index measured below the gap by 3% on average."}, "notes": ["In a magnet one shift for all transitions is crude, and those within an ion's own shell, which colour many such crystals, are missing. If p, d or f levels of Te form a band edge, spin–orbit coupling mixes them, which can brighten a weak or forbidden transition, though not one that parity forbids, and can shrink the spread between polarisations.", "The onsets share the error of HSE06's gap. In our tests on 44 magnetic insulators of 3d metals, HSE06 missed the measured gap, mostly an edge of absorption, by 0.7 eV on average, and was usually too wide.", "The remaining notes are on the crystal's structure and ground state.", "In our tests on oxides, the gap in r²SCAN with a U missed measured ones by 0.5 eV on average, and was about as often too wide as too narrow.", "r²SCAN+U can choose the wrong magnetic order, or give one to a crystal that really has none."], "caution": "Some of these results are doubtful; see the notes after them.", "structure": {"cell": {"a": 6.568, "b": 6.913, "c": 6.203}, "sites": [["Mn", "2a", 0, 0, 0], ["In", "4l", 0, 0.5, 0.2424], ["Te", "2d", 0, 0, 0.5], ["O", "4g", 0.2819, 0, 0], ["O", "4h", 0.2901, 0, 0.5], ["O", "8n", 0, 0.1774, 0.2545]], "relaxed_in": "r²SCAN+U (U = 1.7 eV on Mn)", "starting_structure": "a guess, made by putting other elements into a known structure and scaling its cell"}, "values": {"refractive_index_at_long_wavelengths": 2.16, "electronic_permittivity": 4.68, "refractive_index_at_589_nm": 2.27, "refractive_index_at_589_nm_by_polarisation": {"along a": 2.3, "along b": 2.1, "along c": 2.42}, "birefringence_at_long_wavelengths": 0.256, "birefringence_at_589_nm": 0.317, "abbe_number": null, "onset_of_direct_absorption_at_1_per_μm_eV": 2.77, "onset_above_band_gap_eV": 0.23, "onset_of_direct_absorption_at_10_per_μm_eV": 3.53, "direct_absorption_at_589_nm_per_μm": 0, "efficiency_of_an_ideal_solar_cell_0.5_μm_thick_by_direct_absorption_percent": 6.5}, "ground_state": {"method": "r²SCAN+U", "program": "dft", "energy_above_hull_meV_per_atom": 94, "magnetic_order": "antiferromagnetic"}, "notes_on_the_results": {"notes": ["Every transition is moved up by 1.23 eV, which makes the least direct gap 2.62 eV, as in HSE06. The band gap in HSE06 is 2.55 eV, and without phonons nothing is absorbed between the two.", "The transition across r²SCAN+U's least direct gap is forbidden or nearly so: its Kane energy 2|p|²/m is under 0.01 eV. The first transition at that point whose mean Kane energy is 1 eV or more lies 1.95 eV higher.", "Some polarisation reaches 1 per μm at 2.74 eV, and at 2.99 eV all of them do, a spread of 0.25 eV. By axis, it is first reached at 2.74 eV along a, 2.95 eV along b and 2.78 eV along c. In between, the strongest absorption falls back to 0.75 per μm, at 2.88 eV.", "Up to 10 eV, the mean ε₂, smoothed, has peaks of 3.0 at 4.1 eV, 5.0 at 5.0 eV, 5.7 at 5.8 eV and 2.6 at 9.4 eV.", "The mean index rises by 0.1140 from 656 to 486 nm, for an Abbe number of 11.2, which doesn't count, since the crystal absorbs at or near those wavelengths.", "Sunlight (AM1.5G) offers 5.6 mA/cm² above the band gap of 2.55 eV, of which a film 500 nm thick on a mirror, with no reflection at its front, absorbs 3.2 by direct transitions. With only the radiative loss of a perfect absorber with that gap, a film's efficiency would be 6.5%.", "The order of its spins splits polarisations that the given structure makes alike, so the spread of the onsets is unsure, and the birefringence may owe something to that order."]}, "run_times": {"this_property": ["HSE06 single point with band energies (24 atoms, 30 k-points, bands at 7 k-points, spin-polarised): 1.8 min on 16 vCPUs (AMD EPYC).", "r²SCAN+U single point with independent-particle optics, 2 runs (24 atoms, 128 k-points, spin-polarised): 26 s (1 k-point for the optics, 40 empty bands) and 33 min (75 empty bands) on 16 vCPUs (AMD EPYC).", "Together these used 9.3 vCPU-hours."]}}